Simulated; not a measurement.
{"material": "P-6m2 NbN(10-11) on R-3 Pd₂₀Te₇(01-12)", "family": "joints between two conductors", "design": {"substrate": "Pd20Te7", "film": "NbN P-6m2", "fit": 1}, "method": "One abrupt interface between two stoichiometric slabs in vacuum, at 0 K, with the film strained to the substrate. Indices are on the axes of each space group's standard setting. Each crystal was relaxed beforehand in r²SCAN+rVV10 in VASP. The learned potential PET-MAD ranked its faces and endings, and with D3 chose the arrangement, and but for magnetic metals and some other magnets set the film's thinning and inner displacements and each slab's far face, which DFT holds as they are. r²SCAN+rVV10 in our DFT code (PAW, 480 eV, dipole correction) relaxed up to 6 Å on each side of the interface, and the same atoms of each slab alone, for up to three pairs of endings. The values are those of the pair with the highest work of separation less the cost of its two cuts, which is the potential's less what the bare slabs gain in DFT.", "check_against_measurements": {"summary": "The works were compared with published values for 30 pairs. The 6 pairs of solid elements, whose values rest on estimated surface energies, were 0.27 J/m² off (root mean square), but the 24 of a metal on a carbide, nitride or boride, mostly measured as liquid drops and then raised by 28% (the median by which the solid metals' calculated surface energies exceed their liquids' measured surface tensions), were 1.3 J/m² too high on average, and their differences hardly beat predicting none (1.15 against 1.26 J/m²). The work functions of 41 faces, nearly all of elements, were 0.31 eV off, and 0.11 eV too low on average. Works between other compounds, and the distance, are unchecked. About a fifth of the library was added after this comparison: most of its magnets, ordered alloys and semimetals, every crystal of over 24 atoms, and those with Pr, Nd or a noble gas.", "properties": {"work of separation": {"bar": "missed, with an error in a change of 1.18 J/m², against a bar of 0.45 and 1.44 for predicting no change", "least_change_taken_as_resolved": "1.45 J/m²"}, "contact potential": {"bar": "missed, with an error in a change of 0.41 eV, against a bar of 0.30 and 0.82 for predicting no change", "least_change_taken_as_resolved": "0.45 eV"}}}, "warnings": ["Only those faces of Pd₂₀Te₇ that have small cells were tried, so it may have one of lower energy.", "Nothing tests how far the two crystals would react in time, or whether this interface could be grown. Other faces, endings or oxygen contents can give very different values."], "caution": "Some of these results are doubtful; see the notes after them.", "substrate": {"formula": "Pd20Te7", "space_group": "R-3", "lattice_lengths_A": [11.879, 11.879, 11.262], "face": "(01-12)", "cells_in_the_ending": 1, "outer_planes_before_relaxing": "Pd, PdTe at 0.6 Å, Pd₃Te at 1.1 Å, Pd₂ at 1.5 Å", "on_the_relaxed_bare_face": "each element's outermost atom lies at a depth of 0.0 Å for Pd and 0.3 Å for Te", "bare_work_function_eV": 4.71}, "film": {"formula": "NbN", "space_group": "P-6m2", "lattice_lengths_A": [2.948, 2.948, 2.873], "face": "(10-11)", "cells_in_the_ending": 1, "outer_planes_before_relaxing": "Nb, N at 0.3 Å, Nb at 1.9 Å, N at 2.2 Å", "on_the_relaxed_bare_face": "each element's outermost atom lies at a depth of 0.0 Å for Nb and 0.3 Å for N", "note": "The lattice lengths are the unstrained crystal's, and the bare levels the strained film's.", "bare_work_function_eV": 3.54}, "fit": "8 cells of NbN(10-11) on 1 of Pd₂₀Te₇(01-12), with [10-1-2] along [01-1-1], in 92.9 Å² and 193 atoms; the film is strained by +1.7% and +0.7% in the plane and −0.5% along its normal", "values": {"work_of_separation_J_per_m2": 3.33, "shortest_distance_across_A": 2.18, "contact_potential_eV": -1.17}, "standard_errors": {"work_of_separation_J_per_m2": 0.09, "contact_potential_eV": 0.04, "shortest_distance_across_A": 0.01}, "definitions": {"work_of_separation_J_per_m2": "The energy to part the interface into two relaxed slabs, with the film still strained.", "shortest_distance_across_A": "The shortest distance between an atom of the substrate and one of the film.", "contact_potential_eV": "The film's work function less the substrate's, on the bare faces that join.", "standard_errors": "Rough allowances for tied endings, a field in a slab, charge in r²SCAN's bands or a semimetal's gap on the k-mesh. They aren't statistical, and leave out the method's own error."}, "search": ["the learned potential PET-MAD, with D3's dispersion, relaxed 48 placings of 3 pairs of endings, and has a work of separation of 3.31 J/m² for this one", "Pd₂₀Te₇ ends, before relaxing and in one cell of its face, in Pd, PdTe at 0.6 Å, Pd₃Te at 1.1 Å, Pd₂ at 1.5 Å", "NbN ends, before relaxing and in one cell of its face, in Nb, N at 0.3 Å, Nb at 1.9 Å, N at 2.2 Å"], "other_endings": ["in the same DFT with Pd₂₀Te₇ ending in PdTe, Pd₃Te at 0.6 Å, Pd₂ at 1.1 Å, Pd₃Te at 1.5 Å, which ranks 0.11 J/m² behind: contact potential −1.25 eV and work of separation 3.15 J/m², with a bare work function of 4.79 eV for Pd₂₀Te₇ and N–Pd nearest across (its joined cell's furthest atom, of Pd, moved 1.43 Å; less sure, for a rearranged joined cell)", "in the same DFT with Pd₂₀Te₇ ending in PdTe, Pd₂Te at 0.3 Å, Pd₂ at 0.8 Å, Pd₃Te at 1.2 Å, which ranks 0.31 J/m² behind: contact potential −1.25 eV and work of separation 3.03 J/m², with a bare work function of 4.80 eV for Pd₂₀Te₇ and Nb–Pd nearest across (its joined cell's furthest atom, of Pd, moved 1.56 Å; less sure, for a rearranged joined cell)", "another pair of endings ties with the first, in this ranking or in the potential's alone, so its values could have come first"], "bonding": "shortest distance across 2.18 Å (N–Pd, the film's atom first); contacts within 1.17 times their covalent radii and 0.7 Å of both atoms' shortest: N–Pd 2.2 per nm² at 2.18–2.22 Å, Nb–Pd 18.3 per nm² at 2.65–3.09 Å, Nb–Te 5.4 per nm² at 2.78–3.33 Å", "structure": {"cell_A": [[7.819, 0.0, 0.0], [0.0, 11.879, 0.0], [0.0, 0.0, 40.32]], "symbols": "Te Pd Te Pd Pd Pd Pd Te Pd Pd Pd Pd Te Pd Pd Pd Pd Te Pd Pd Pd Pd Te Pd Te Pd Pd Te Pd Te Pd Pd Pd Pd Te Pd Pd Pd Pd Te Pd Pd Pd Pd Te Pd Pd Pd Pd Te Pd Te Pd Pd Te Pd Te Pd Pd Pd Pd Te Pd Pd Pd Pd Te Pd Pd Pd Pd Te Pd Pd Pd Pd Te Pd Te Pd Pd N Nb N Nb N Nb N Nb N Nb N Nb N Nb N Nb N Nb N Nb N Nb N Nb N Nb N Nb N Nb N Nb N Nb N Nb N Nb N Nb N Nb N Nb N Nb N Nb N Nb N Nb N Nb N Nb N Nb N Nb N Nb N Nb N Nb N Nb N Nb N Nb N Nb N Nb N Nb N Nb N Nb N Nb N Nb N Nb N Nb N Nb N Nb N Nb N Nb N Nb N Nb N Nb N Nb N Nb N Nb N Nb", "substrate_atoms": 81, "positions_from_the_learned_potential_A": [[0.15, 4.99, 6.51], [5.57, 3.74, 7.03], [1.64, 9.4, 6.86], [2.67, 4.21, 7.16], [6.88, 10.25, 7.1], [1.18, 0.11, 7.31], [6.71, 7.32, 7.48], [3.23, 1.69, 7.33], [4.07, 8.57, 7.79], [5.75, 1.03, 7.87], [1.71, 6.83, 7.79], [0.4, 2.69, 7.93], [4.41, 5.99, 8.1], [0.38, 9.12, 9.24], [6.86, 5.03, 9.08], [2.74, 10.62, 9.16], [4.32, 3.09, 9.4], [5.37, 10.42, 9.13], [1.78, 4.61, 9.68], [7.59, 0.02, 9.61], [2.17, 1.43, 9.86], [5.7, 7.93, 10.11], [6.81, 2.54, 10.11], [2.83, 7.88, 10.22], [0.39, 6.82, 10.43], [4.87, 0.6, 10.75], [4.67, 5.42, 10.84], [1.39, 10.92, 11.43], [6.72, 9.99, 11.69], [2.82, 3.4, 11.71], [3.89, 10.06, 11.74], [7.5, 4.55, 11.79], [2.14, 5.94, 12.19], [7.7, 1.24, 12.23], [4.27, 7.53, 12.5], [5.29, 2.74, 12.51], [6.99, 7.28, 12.68], [2.77, 0.92, 12.72], [1.72, 8.67, 12.91], [5.41, 0.0, 13.37], [1.28, 3.21, 13.83], [0.23, 10.96, 14.02], [3.83, 4.6, 14.06], [5.53, 9.14, 14.23], [6.54, 4.35, 14.24], [3.12, 10.64, 14.51], [0.85, 5.94, 14.55], [3.32, 7.33, 14.95], [6.93, 1.82, 15.0], [0.17, 8.48, 15.03], [4.1, 1.88, 15.05], [1.64, 0.96, 15.43], [5.98, 6.61, 15.43], [5.82, 11.27, 16.02], [2.59, 5.02, 16.3], [0.15, 3.99, 16.54], [3.91, 9.36, 16.72], [5.11, 4.1, 16.69], [0.79, 10.64, 16.79], [3.37, 11.7, 17.71], [1.64, 8.0, 17.2], [5.5, 1.57, 17.49], [6.41, 8.75, 17.34], [0.34, 1.37, 17.73], [4.07, 6.74, 17.63], [2.85, 2.62, 17.5], [6.6, 5.98, 18.01], [2.52, 9.52, 19.92], [1.28, 5.36, 18.73], [4.98, 10.81, 19.88], [6.72, 3.33, 19.14], [7.73, 10.46, 19.25], [4.27, 4.54, 19.7], [1.98, 0.31, 20.01], [4.35, 1.76, 19.86], [0.19, 7.92, 19.57], [1.58, 2.98, 19.8], [5.29, 8.03, 19.91], [2.86, 6.9, 20.08], [6.98, 0.9, 20.4], [6.79, 5.66, 20.53], [2.07, 0.36, 33.81], [3.53, 10.76, 33.56], [4.11, 0.36, 32.0], [1.88, 0.36, 31.7], [2.39, 10.75, 30.1], [4.05, 0.36, 29.78], [4.56, 10.75, 28.2], [2.32, 10.75, 27.89], [2.83, 0.36, 26.32], [4.51, 10.75, 25.99], [1.08, 10.75, 24.39], [2.76, 0.36, 24.1], [3.23, 10.75, 22.64], [4.9, 9.29, 22.17], [5.98, 1.84, 33.81], [7.44, 0.36, 33.56], [0.2, 1.84, 32.0], [5.79, 1.84, 31.7], [6.3, 0.36, 30.1], [0.14, 1.84, 29.78], [0.66, 0.36, 28.2], [6.23, 0.36, 27.89], [6.74, 1.84, 26.31], [0.59, 0.35, 25.99], [5.0, 0.36, 24.39], [6.67, 1.84, 24.08], [7.15, 0.37, 22.57], [1.1, 10.74, 22.14], [2.07, 3.33, 33.81], [3.53, 1.85, 33.56], [4.11, 3.33, 32.0], [1.88, 3.33, 31.7], [2.39, 1.84, 30.1], [4.05, 3.33, 29.78], [4.56, 1.84, 28.2], [2.32, 1.84, 27.89], [2.83, 3.33, 26.31], [4.5, 1.84, 25.99], [1.09, 1.84, 24.41], [2.79, 3.33, 24.07], [3.25, 1.83, 22.63], [4.87, 0.37, 22.16], [5.98, 4.81, 33.81], [7.44, 3.33, 33.56], [0.2, 4.81, 32.0], [5.79, 4.81, 31.7], [6.3, 3.33, 30.1], [0.14, 4.81, 29.78], [0.66, 3.33, 28.2], [6.23, 3.33, 27.89], [6.74, 4.81, 26.3], [0.6, 3.33, 25.99], [5.01, 3.33, 24.38], [6.68, 4.81, 24.07], [7.16, 3.32, 22.59], [1.05, 1.81, 22.24], [2.07, 6.3, 33.81], [3.53, 4.82, 33.56], [4.11, 6.3, 32.0], [1.88, 6.3, 31.7], [2.39, 4.81, 30.1], [4.05, 6.3, 29.78], [4.56, 4.81, 28.2], [2.32, 4.81, 27.89], [2.83, 6.3, 26.31], [4.51, 4.81, 25.98], [1.09, 4.8, 24.38], [2.75, 6.29, 24.09], [3.25, 4.81, 22.61], [5.03, 3.34, 22.11], [5.98, 7.78, 33.81], [7.44, 6.3, 33.56], [0.2, 7.78, 32.0], [5.79, 7.78, 31.7], [6.3, 6.3, 30.1], [0.14, 7.78, 29.78], [0.66, 6.3, 28.2], [6.23, 6.3, 27.89], [6.74, 7.78, 26.3], [0.58, 6.3, 25.98], [5.01, 6.3, 24.39], [6.68, 7.8, 24.04], [7.21, 6.28, 22.58], [1.07, 4.81, 22.17], [2.07, 9.27, 33.81], [3.53, 7.79, 33.56], [4.11, 9.27, 32.0], [1.88, 9.27, 31.7], [2.39, 7.78, 30.1], [4.05, 9.27, 29.78], [4.56, 7.78, 28.2], [2.32, 7.78, 27.89], [2.83, 9.27, 26.32], [4.51, 7.78, 25.99], [1.08, 7.79, 24.39], [2.76, 9.28, 24.12], [3.26, 7.81, 22.7], [4.88, 6.29, 22.19], [5.98, 10.75, 33.81], [7.44, 9.27, 33.56], [0.2, 10.75, 32.0], [5.79, 10.75, 31.7], [6.3, 9.27, 30.1], [0.14, 10.75, 29.78], [0.66, 9.27, 28.2], [6.23, 9.27, 27.89], [6.74, 10.75, 26.3], [0.58, 9.27, 25.98], [5.01, 9.27, 24.4], [6.67, 10.74, 24.04], [7.15, 9.28, 22.56], [1.09, 7.81, 22.16]], "relaxed_positions_A": [[0.15, 4.99, 6.51], [5.57, 3.74, 7.03], [1.64, 9.4, 6.86], [2.67, 4.21, 7.16], [6.88, 10.25, 7.1], [1.18, 0.11, 7.31], [6.71, 7.32, 7.48], [3.23, 1.69, 7.33], [4.07, 8.57, 7.79], [5.75, 1.03, 7.87], [1.71, 6.83, 7.79], [0.4, 2.69, 7.93], [4.41, 5.99, 8.1], [0.38, 9.12, 9.24], [6.86, 5.03, 9.08], [2.74, 10.62, 9.16], [4.32, 3.09, 9.4], [5.37, 10.42, 9.13], [1.78, 4.61, 9.68], [7.59, 0.02, 9.61], [2.17, 1.43, 9.86], [5.7, 7.93, 10.11], [6.81, 2.54, 10.11], [2.83, 7.88, 10.22], [0.39, 6.82, 10.43], [4.87, 0.6, 10.75], [4.67, 5.42, 10.84], [1.39, 10.92, 11.43], [6.72, 9.99, 11.69], [2.82, 3.4, 11.71], [3.89, 10.06, 11.74], [7.5, 4.55, 11.79], [2.14, 5.94, 12.19], [7.7, 1.24, 12.23], [4.27, 7.53, 12.5], [5.29, 2.74, 12.51], [6.99, 7.28, 12.68], [2.77, 0.92, 12.72], [1.72, 8.67, 12.91], [5.41, 0.0, 13.37], [1.28, 3.21, 13.83], [0.23, 10.96, 14.02], [3.83, 4.6, 14.06], [5.53, 9.14, 14.23], [6.54, 4.35, 14.24], [3.12, 10.64, 14.51], [0.85, 5.94, 14.55], [3.32, 7.33, 14.95], [6.93, 1.82, 15.0], [0.17, 8.48, 15.03], [4.1, 1.88, 15.05], [1.63, 0.94, 15.45], [5.99, 6.61, 15.43], [5.83, 11.26, 16.03], [2.59, 5.01, 16.3], [0.14, 3.96, 16.56], [3.85, 9.36, 16.72], [5.11, 4.08, 16.68], [0.89, 10.54, 16.79], [3.36, 11.72, 17.68], [1.53, 7.74, 17.15], [5.49, 1.56, 17.48], [6.41, 8.75, 17.3], [0.36, 1.25, 17.79], [4.11, 6.74, 17.57], [2.85, 2.61, 17.53], [6.6, 5.96, 18.02], [2.35, 9.59, 19.98], [1.28, 5.34, 18.75], [4.88, 10.77, 19.9], [6.78, 3.29, 19.12], [7.55, 10.44, 19.15], [4.33, 4.6, 19.78], [2.01, 0.35, 20.04], [4.41, 1.78, 19.91], [0.17, 7.94, 19.61], [1.64, 2.99, 19.81], [5.3, 7.97, 19.91], [2.86, 6.97, 20.02], [7.02, 0.81, 20.44], [6.87, 5.64, 20.56], [2.07, 0.38, 33.83], [3.53, 10.78, 33.57], [4.12, 0.38, 32.01], [1.89, 0.38, 31.71], [2.39, 10.77, 30.11], [4.05, 0.38, 29.8], [4.57, 10.77, 28.22], [2.33, 10.77, 27.9], [2.84, 0.38, 26.33], [4.51, 10.78, 26.01], [1.09, 10.77, 24.4], [2.78, 0.38, 24.14], [3.25, 10.78, 22.69], [4.93, 9.3, 22.18], [5.98, 1.86, 33.83], [7.44, 0.38, 33.57], [0.21, 1.86, 32.01], [5.79, 1.87, 31.71], [6.3, 0.38, 30.11], [0.14, 1.86, 29.8], [0.66, 0.38, 28.22], [6.24, 0.38, 27.9], [6.75, 1.86, 26.33], [0.59, 0.38, 26.01], [5.0, 0.38, 24.42], [6.67, 1.86, 24.11], [7.18, 0.38, 22.61], [1.09, 10.79, 22.17], [2.07, 3.35, 33.83], [3.53, 1.87, 33.57], [4.12, 3.35, 32.01], [1.89, 3.35, 31.71], [2.39, 1.86, 30.11], [4.05, 3.35, 29.8], [4.57, 1.86, 28.22], [2.33, 1.86, 27.9], [2.84, 3.35, 26.32], [4.51, 1.86, 26.01], [1.09, 1.86, 24.44], [2.8, 3.35, 24.1], [3.28, 1.86, 22.68], [4.86, 0.38, 22.18], [5.98, 4.83, 33.83], [7.44, 3.35, 33.57], [0.21, 4.83, 32.01], [5.79, 4.84, 31.71], [6.3, 3.35, 30.11], [0.14, 4.83, 29.8], [0.66, 3.35, 28.22], [6.24, 3.35, 27.9], [6.75, 4.83, 26.32], [0.6, 3.35, 26.01], [5.02, 3.35, 24.41], [6.69, 4.82, 24.1], [7.15, 3.33, 22.63], [1.05, 1.82, 22.27], [2.07, 6.32, 33.83], [3.53, 4.84, 33.57], [4.12, 6.32, 32.01], [1.89, 6.32, 31.71], [2.39, 4.83, 30.11], [4.05, 6.32, 29.8], [4.57, 4.83, 28.22], [2.33, 4.83, 27.9], [2.84, 6.32, 26.32], [4.51, 4.83, 26.01], [1.09, 4.83, 24.4], [2.77, 6.32, 24.12], [3.27, 4.83, 22.65], [5.01, 3.35, 22.13], [5.98, 7.8, 33.83], [7.44, 6.32, 33.57], [0.21, 7.8, 32.01], [5.79, 7.8, 31.71], [6.3, 6.32, 30.11], [0.14, 7.8, 29.8], [0.66, 6.32, 28.22], [6.24, 6.32, 27.9], [6.75, 7.8, 26.31], [0.59, 6.32, 26.0], [5.01, 6.32, 24.41], [6.69, 7.82, 24.08], [7.22, 6.3, 22.61], [1.08, 4.83, 22.2], [2.07, 9.29, 33.83], [3.53, 7.81, 33.57], [4.12, 9.29, 32.01], [1.89, 9.29, 31.71], [2.39, 7.8, 30.11], [4.05, 9.29, 29.8], [4.57, 7.8, 28.22], [2.33, 7.8, 27.9], [2.84, 9.29, 26.33], [4.51, 7.8, 26.01], [1.09, 7.81, 24.41], [2.78, 9.3, 24.13], [3.26, 7.83, 22.72], [4.91, 6.32, 22.22], [5.98, 10.77, 33.83], [7.44, 9.29, 33.57], [0.21, 10.77, 32.01], [5.79, 10.77, 31.71], [6.3, 9.29, 30.11], [0.14, 10.77, 29.8], [0.66, 9.29, 28.22], [6.24, 9.29, 27.9], [6.75, 10.77, 26.32], [0.59, 9.29, 26.0], [5.01, 9.29, 24.42], [6.68, 10.77, 24.08], [7.15, 9.3, 22.6], [1.09, 7.83, 22.18]], "largest_force_eV_per_A": 0.044}, "notes_on_the_results": {"warnings": ["The joined cell has rearranged, moving an atom of Pd in Pd₂₀Te₇ by 1.3 Å, and another search could end elsewhere."]}, "run_times": ["structure search with the learned potential PET-MAD and D3 (193 atoms): 474 s on 16 vCPUs (AMD EPYC).", "r²SCAN+rVV10 relaxation of a slab in our DFT code, 7 runs (81 to 193 atoms): 109 to 677 s each on 16 vCPUs (AMD EPYC).", "r²SCAN+rVV10 single point of a slab in our DFT code, 3 runs (193 atoms): 294 to 396 s each on 60 vCPUs (AMD EPYC, Intel Xeon).", "r²SCAN+rVV10 single point of a slab in our DFT code, 4 runs (81 to 112 atoms): 166 to 244 s each on 16 vCPUs (AMD EPYC, Intel Xeon)."]}